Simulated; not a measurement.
{"material": "amorphous Ge₃₇Te₃₈Se₂₅", "family": "selector and phase-change alloys", "design": {"base": "Ge", "second": "Se", "second_percent": 25, "third": "Te", "third_percent": 38, "fourth": null, "fourth_percent": 0}, "nominal_atomic_percent": {"Ge": 37.0, "Se": 25.0, "Te": 38.0}, "method": "One cell of this glass, which learned potentials quenched from the melt and DFT then relaxed. One cell's values scatter about the glass's. The melts were cooled under a load, which was chosen to bring six trial glasses near their measured densities. So fast a quench leaves more disorder than a real glass has, and the composition may really crystallise or unmix. VASP then calculated the cells in r²SCAN+rVV10 at one k-point, without spin. A cell counts as relaxed if no force is over 0.15 eV/Å. A learned potential proposes how the ions follow a strain or a field, and directions in which it slides are pinned. That can leave one cell's modulus a fifth too high. The moduli are Voigt's averages, an upper bound. Neighbours are counted within 0.4 Å of the sum of their covalent radii but not across four-membered rings, and their means are over the atoms. The mean bond length averages each kind of bond's median. The formation energy is from the elements' crystals and molecules, whose runs had their own cutoff and k-meshes, with no correction. The electrons' responses are plain r²SCAN's. The spectrum is of independent electrons on a finer mesh, with the empty bands raised by HSE06's shift. Tauc's line is fitted where α is 100,000 to 400,000 per cm. The index is at 1550 nm, from that spectrum alone. The index leaves out the defects' absorption, below the Tauc gap or under 0.25 eV in r²SCAN. A nearly gapless cell's index can be a fifth from the others'.", "check_against_measurements": {"summary": "Against measurements on chalcogenide films and glasses, this method's mean error, and its root-mean-square error in a change, were: density 3% low and 4% (32 cases, and 1 with no value); Young's modulus 14% low and 20% (32 cases); index 7% high and 11% (18 cases); dielectric constant κ 4% high and 24% (8 cases, and 2 with no value); Tauc gap 22% low and 29% (27 cases). Over amorphous materials of all sorts, they were 1% high and 2% for 50 bond lengths, and 1% high and 13% for 53 coordination numbers. Between like materials the Tauc gap did no better than predicting no change. There were too few cases to judge dielectric constant κ. No formation energy or thermal conductivity was compared.", "properties": {"density": {"bar": "met", "least_change_taken_as_resolved": "10%"}, "Young's modulus": {"bar": "missed, with an error in a change of 20%, against a bar of 13% and 44% for predicting no change", "least_change_taken_as_resolved": "22%"}, "refractive index": {"bar": "missed, with an error in a change of 11%, against a bar of 3.5% and 22% for predicting no change", "least_change_taken_as_resolved": "13%"}, "mean bond length": {"bar": "missed, with an error in a change of 2.7% among films, against a bar of 2% and 22% for predicting no change", "least_change_taken_as_resolved": "4%"}, "mean coordination number": {"bar": "missed, with an error in a change of 13% (15% among films), against a bar of 10% and 69% for predicting no change", "least_change_taken_as_resolved": "17%"}}, "failed": {"Tauc gap, between like materials": "an error in a change of 29%, against a bar of 9% and 24% for predicting no change"}}, "atoms_in_the_cell": {"Ge": 37, "Se": 25, "Te": 38}, "density_g_per_cm3": 5.129, "youngs_modulus_gpa": 22.87, "mean_coordination": 2.72, "mean_bond_length_angstrom": 2.57, "formation_energy_ev_per_atom": -0.04, "bulk_modulus_gpa": 18.684, "shear_modulus_gpa": 8.823, "failures": [], "structure_from_the_learned_potential": {"cubic_cell_side_angstrom": 14.503, "positions_angstrom": {"Ge": [[3.426, 5.546, 7.634], [1.188, 12.473, 13.689], [14.444, 0.769, 10.915], [7.133, 0.679, 2.54], [10.242, 13.245, 3.028], [11.214, 1.827, 10.043], [9.151, 10.825, 12.675], [0.116, 6.887, 7.209], [7.535, 14.254, 8.472], [10.066, 4.72, 11.247], [5.73, 6.751, 1.719], [4.778, 5.399, 11.074], [14.28, 0.13, 5.314], [10.18, 11.478, 6.504], [8.173, 7.886, 10.038], [0.17, 4.615, 1.446], [13.477, 4.62, 10.451], [6.871, 3.484, 0.187], [2.17, 1.171, 8.118], [3.031, 13.321, 5.5], [6.174, 9.953, 0.42], [1.737, 7.428, 10.647], [6.67, 4.305, 6.883], [12.569, 1.733, 2.595], [14.395, 11.649, 3.151], [8.95, 7.855, 6.865], [11.95, 8.989, 4.737], [2.647, 6.224, 14.251], [12.67, 5.101, 4.251], [7.135, 12.01, 5.64], [3.316, 4.431, 3.026], [6.406, 2.236, 5.296], [4.206, 12.386, 1.788], [2.13, 11.475, 11.512], [9.064, 5.957, 2.977], [7.351, 2.534, 10.434], [13.413, 13.106, 11.542]], "Se": [[13.297, 12.725, 13.862], [13.106, 2.41, 11.976], [11.206, 4.4, 9.17], [7.19, 1.125, 0.228], [5.299, 10.251, 2.607], [14.391, 11.309, 10.422], [8.295, 11.89, 8.074], [12.456, 6.412, 6.292], [7.475, 7.755, 3.028], [1.195, 4.773, 7.278], [10.688, 0.617, 1.623], [0.643, 12.229, 5.423], [6.858, 7.731, 8.046], [1.346, 8.617, 6.121], [12.842, 3.248, 0.819], [5.797, 4.368, 2.218], [7.889, 12.889, 2.498], [7.901, 5.741, 11.147], [2.28, 3.789, 0.697], [8.887, 9.786, 5.266], [11.886, 2.852, 4.642], [9.462, 2.47, 11.947], [2.045, 1.245, 5.63], [0.484, 4.761, 3.803], [8.428, 2.017, 4.0]], "Te": [[8.842, 10.071, 0.662], [4.729, 1.269, 3.394], [10.328, 7.739, 13.745], [4.902, 5.848, 5.551], [10.355, 13.9, 5.524], [11.551, 6.702, 2.432], [9.072, 5.389, 5.564], [4.894, 10.538, 6.116], [9.17, 4.589, 0.707], [10.998, 13.222, 10.497], [0.099, 0.121, 2.61], [1.837, 11.016, 1.262], [4.619, 11.549, 8.688], [4.632, 3.633, 8.962], [2.058, 5.026, 11.537], [3.302, 7.167, 2.509], [10.449, 8.555, 8.987], [12.471, 10.52, 7.069], [2.062, 9.0, 12.647], [11.387, 9.668, 12.018], [5.991, 7.581, 13.798], [9.0, 1.819, 8.061], [13.955, 0.979, 8.384], [5.777, 14.464, 6.55], [13.862, 7.655, 9.597], [5.141, 11.98, 13.737], [11.759, 11.097, 2.561], [6.414, 14.494, 10.741], [12.041, 5.587, 12.741], [5.242, 3.252, 12.681], [2.197, 0.353, 14.131], [0.028, 6.888, 0.241], [2.507, 0.869, 11.429], [2.238, 12.872, 8.111], [9.616, 13.357, 12.856], [3.481, 7.898, 8.775], [7.083, 9.938, 11.3], [0.071, 8.796, 3.848]]}}, "structure_relaxed_by_dft": {"cubic_cell_side_angstrom": 14.548, "positions_angstrom": {"Ge": [[3.453, 5.455, 7.68], [1.361, 12.566, 13.691], [14.525, 0.78, 10.83], [7.26, 0.616, 2.528], [10.372, 13.185, 3.072], [11.192, 1.778, 10.117], [9.045, 10.831, 12.816], [0.208, 6.823, 7.26], [7.602, 14.205, 8.506], [10.204, 4.724, 11.25], [5.658, 6.637, 1.814], [4.812, 5.307, 11.104], [14.467, 0.743, 5.225], [10.207, 11.511, 6.543], [8.328, 7.862, 10.16], [14.539, 4.821, 1.354], [13.577, 4.506, 10.498], [6.866, 3.546, 0.252], [2.092, 0.562, 8.161], [2.571, 13.068, 5.179], [6.059, 9.818, 0.364], [1.86, 7.459, 10.703], [6.694, 4.187, 7.001], [12.59, 2.069, 2.555], [14.15, 12.935, 2.42], [9.158, 7.968, 6.958], [12.068, 9.096, 4.857], [2.627, 6.32, 14.313], [12.662, 5.349, 4.321], [7.062, 11.994, 5.691], [3.12, 4.456, 3.016], [6.326, 2.078, 5.392], [4.321, 12.45, 1.68], [2.106, 11.509, 11.435], [9.14, 6.158, 3.067], [7.451, 2.439, 10.541], [13.463, 13.229, 11.573]], "Se": [[13.545, 13.099, 13.941], [13.353, 2.444, 12.052], [11.239, 4.292, 9.139], [7.374, 1.218, 0.252], [5.247, 10.259, 2.552], [14.314, 11.288, 10.594], [8.248, 11.843, 8.061], [12.538, 6.443, 6.473], [7.367, 7.764, 3.114], [1.212, 4.662, 7.392], [11.008, 0.498, 1.684], [0.036, 12.748, 4.912], [7.091, 7.593, 8.131], [1.448, 8.505, 6.104], [12.596, 3.562, 0.732], [5.691, 4.253, 2.288], [8.101, 12.892, 2.269], [8.03, 5.707, 11.247], [2.102, 3.896, 0.655], [8.942, 9.813, 5.301], [11.669, 3.153, 4.508], [9.594, 2.514, 12.07], [2.367, 1.09, 5.739], [0.342, 4.714, 3.747], [8.392, 1.973, 4.088]], "Te": [[8.735, 9.929, 0.718], [4.823, 0.983, 3.382], [10.101, 7.719, 13.926], [4.967, 5.735, 5.61], [10.295, 13.914, 5.545], [11.59, 7.022, 2.522], [9.183, 5.523, 5.627], [4.979, 10.368, 6.219], [9.196, 4.654, 0.896], [10.934, 13.261, 10.735], [0.474, 1.162, 2.584], [1.737, 11.379, 1.467], [4.283, 11.37, 8.718], [4.65, 3.504, 8.964], [2.117, 5.026, 11.641], [3.248, 7.181, 2.589], [10.606, 8.712, 9.163], [12.488, 10.607, 7.24], [2.26, 9.068, 12.669], [11.298, 9.641, 12.213], [5.902, 7.343, 13.887], [9.117, 1.696, 8.116], [13.961, 1.008, 8.288], [5.718, 14.343, 6.725], [14.076, 7.739, 9.607], [5.112, 11.871, 13.68], [11.79, 11.049, 2.668], [6.638, 14.4, 10.857], [12.138, 5.773, 12.619], [5.348, 3.153, 12.702], [2.736, 0.243, 13.948], [0.038, 7.109, 0.158], [2.61, 0.619, 11.173], [1.857, 12.359, 7.76], [9.678, 13.307, 13.175], [3.62, 7.822, 8.798], [7.055, 9.877, 11.33], [0.072, 8.745, 3.957]]}}, "run_times": ["melt and quench on a learned NEP in LAMMPS, and an anneal on PET-MAD-S 1.6, 6 runs (100 atoms): 743 to 975 s each on 4 vCPUs (AMD EPYC, Intel Xeon).", "r²SCAN+rVV10 relaxation in VASP, 6 runs (100 atoms): 649 to 1,150 s each on 16 vCPUs (AMD EPYC, Intel Xeon).", "r²SCAN response to a field in VASP, with no result, 2 runs: 128 to 4,431 s each on 16 vCPUs (AMD EPYC, Intel Xeon).", "r²SCAN+rVV10 elastic constants in VASP, 6 runs (100 atoms): 875 to 1,316 s each on 16 vCPUs (AMD EPYC, Intel Xeon).", "HSE06 levels in VASP, 4 runs (100 atoms): 194 to 306 s each on 16 vCPUs (AMD EPYC, Intel Xeon).", "r²SCAN optical spectrum in VASP, 4 runs (100 atoms): 523 to 746 s each on 16 vCPUs (AMD EPYC, Intel Xeon).", "r²SCAN response to a field in VASP, 2 runs (100 atoms): 1,836 to 2,577 s each on 16 vCPUs (AMD EPYC, Intel Xeon).", "r²SCAN+rVV10 force constants in VASP, 2 runs (100 atoms): 889 to 1,137 s each on 16 vCPUs (AMD EPYC)."]}